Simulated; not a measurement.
{"formula": "CoPt5", "space_group": "Amm2", "property": "magnetocrystalline anisotropy and orbital moments", "method": {"name": "r²SCAN with spin–orbit coupling, in the projected form, by second variation, summed by tetrahedra", "program": "dft", "known_error": "On 20 ferromagnetic metals in our tests, given their measured structures and orders, it had the measured easy direction for 16 and the anisotropy constant within a factor of two for 10, but another order can reverse its sign. r²SCAN has no unique form for spins that can tilt. On 60 random magnets with small cells, in the DFT code but with smearing, older PAW data and coarser k-meshes, the spin–orbit part in its multicollinear form, which we trust less, differed from the projected form's by a median of 21%, and had the other sign for 6. In the projected form, second variation came within 10% of self-consistent runs for 56 of the 58 of those that had both."}, "notes": ["In the calculated order, spins are parallel out to 7.16 Å, and opposed in all of the Co–Co pairs at 7.22 Å and in 2/3 at 8.19 Å. The real crystal's pattern can be another.", "With so heavy an element, second variation can be a third off a self-consistent result.", "The anisotropy is for 0 K, and includes the dipolar energy. We haven't tested the orbital moments against measurements.", "An element's sites are numbered as they come in the structure.", "The remaining notes are on the crystal's structure and ground state.", "r²SCAN puts the magnetic metals Cr, Fe and Co too low in energy beside many of their compounds, so one that has been made can seem unstable, most of all where that element is among its competing phases.", "r²SCAN can give a metal moments that are too large, or that the real one lacks, and can choose the wrong order."], "caution": "The crystal's structure or ground state is in some doubt; see the notes after the results.", "structure": {"cell": {"a": 4.639, "b": 2.727, "c": 14.183}, "sites": [["Co", "2a", 0, 0, 0], ["Pt", "2a", 0, 0, 0.3386], ["Pt", "2a", 0, 0, 0.6567], ["Pt", "2b", 0.5, 0, 0.1311], ["Pt", "2b", 0.5, 0, 0.4642], ["Pt", "2b", 0.5, 0, 0.7994]], "relaxed_in": "r²SCAN", "starting_structure": "a calculated one from the Alexandria database"}, "values": {"anisotropy_constant_MJ_per_m3": 0.91, "anisotropy_energy_meV_per_magnetic_atom": 0.51, "easy_axis": "a", "hard_axis": "b", "direction_is_clear_of_the_k_point_error": true, "orbital_moments_μB": {"spins along a": {"Co": 0.029, "Pt1": 0.046, "Pt2": 0.04, "Pt3": 0.015, "Pt4": 0.035, "Pt5": 0.014}, "spins along c": {"Co": 0.059, "Pt1": 0.031, "Pt2": 0.024, "Pt3": 0.008, "Pt4": 0.049, "Pt5": 0.023}}}, "ground_state": {"method": "r²SCAN", "program": "dft", "energy_above_hull_meV_per_atom": 74, "magnetic_order": "antiferromagnetic"}, "notes_on_the_results": {"notes": ["Spin–orbit coupling is added to the collinear state by second variation. In r²SCAN the spin moments within atomic spheres are Co ±2.31, Pt1 ±0.21, Pt2 ±0.13, Pt3 ±0.06, Pt4 ±0.21, Pt5 ±0.06 μB.", "The easiest direction is a. Spins along c cost 0.51 meV per magnetic atom more, and along b, the hardest, 1.24. The barrier between the first two is K = 0.91 MJ/m³, to within about 0.10 from the k-points and how they are summed.", "In meV per magnetic atom, the energy along c less that along a is made of +0.41 from spin–orbit coupling in second variation with smearing, +0.06 from removing the smearing and +0.04 from the dipolar fields between the atoms (without a sample's shape). Half the change in each element's spin–orbit energy is Co −0.13, Pt +0.40. That splits what two elements cause together equally between them, and would add up to the first part if second order were exact. Here the shares add up to +0.27, which is far from it, so they are at best a rough guide to which element causes the anisotropy.", "Orbital moments are means over a site's atoms, projected on orthogonalised (Löwdin) atomic orbitals, in second variation, and positive where parallel to the atom's spin.", "The dipolar part is summed over the spin density of the run without spin–orbit coupling. It leaves out each atom's field on itself, taking an atom to be all the points that lie nearest to it.", "In its projected form, r²SCAN sees the spin density only along the direction that is being tested, so a tilt of the spins away from that direction has no exchange field.", "The finest k-mesh has 7,938 points. The directions' energies are summed on it by tetrahedra, which have no smearing but converge more slowly with the k-mesh. The density, the spin and orbital moments and the elements' shares have a Gaussian smearing of 0.1 eV. The PAW data and the cutoff, of 627 eV, are the defaults of the DFT code.", "The remaining notes are on the crystal's structure and ground state.", "Another structure of this formula, one from Alexandria in space group P4/mmm, lies 41 meV per atom below the crystal."]}, "run_times": {"this_property": ["r²SCAN single point (12 atoms, 294 k-points, spin-polarised): 2.1 min on 8 vCPUs (Intel Xeon).", "NumPy and SciPy, dipolar sum over the spin density: 7 s on 8 vCPUs (Intel Xeon).", "r²SCAN single point with force-theorem magnetic anisotropy, continued from the converged state, 2 runs (12 atoms, 294 k-points, spin-polarised): 13 min (2,352-point k-mesh for the non-self-consistent bands) and 30 min (7,938-point k-mesh for the non-self-consistent bands) on 8 vCPUs (Intel Xeon).", "Together these used 6.1 vCPU-hours."]}}